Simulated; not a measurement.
{"formula": "Lu3ScO6", "space_group": "R-3", "property": "point defect", "of": {"defect": "interstitial H"}, "method": {"name": "r²SCAN supercell at one k-point, searched from several starting structures in PBEsol, corrected for its size, and set against HSE06's band edges", "program": "VASP 6.6.1, with our DFT code for the band edges and the permittivity, and pydefect 0.10.1 for the correction", "known_error": "Hydrogen's levels were 0.07 eV from measured ones on average in eight semiconductors, though in wide gaps it came out deep where a shallow state is also seen; formation energies were 0.5 eV off for Schottky and Frenkel pairs, nearly all in halides, and a like calculation of neutral oxygen vacancies was 0.8 eV off."}, "notes": ["Charges from +1 to −1 were calculated, in a supercell of 80 atoms whose images lie 10.8 Å apart. There, at one mean-value k-point, away from Γ, VASP relaxed twelve defect structures with PBEsol, and then, with r²SCAN, the best at each charge that the defect held. A relaxation stops, often at its first step in the second functional, once it is predicted to gain under 4 meV more in the first or 8 meV in the second, and that gain is counted. One that runs out of steps may have up to 50 meV left. The size correction (after Kumagai and Oba) uses a static permittivity of 11.4 to 13.1 by axis.", "Only its likeliest places were calculated, so a lower one may have been missed. Only the nearest neighbours are listed, so longer bonds may be left out. HSE06 often makes so wide a gap too narrow, by a few tenths of an eV or, in the widest, by over 2 eV, so levels may lie further from one edge or both than is given, and one just inside the true gap may be missed. The edges' error also passes into the formation energies of charged states, and of those with a shallow or localised carrier.", "The remaining notes are on the crystal's structure and ground state.", "The gap in r²SCAN is typically 20 to 30% too narrow, by our tests."], "values": {"host_band_gap_eV": 5.95, "stable_charges": [1, -1], "transition_levels": [{"charges": "+1/-1", "above_valence_band_eV": 3.54, "below_conduction_band_eV": 2.41}], "formation_energy_with_fermi_level_at_valence_band_top_eV": {"+1": -1.62, "-1": 5.46}, "formation_energy_with_fermi_level_in_mid_gap_eV": 1.35, "growth_for_these_energies": {"favours_the_defect": "most", "chemical_potentials_from_elements_at_0_K_eV": {"H": -0.71}, "in_equilibrium_with": ["H₂ gas at 1000 K and 1 bar"]}}, "structure": {"cell": {"a": 9.266, "c": 10.786}, "sites": [["Lu", "18f", 0.0411, 0.2666, 0.2062], ["Sc", "3a", 0, 0, 0], ["Sc", "3b", 0, 0, 0.5], ["O", "18f", 0.0258, 0.2112, 0.4024], ["O", "18f", 0.0279, 0.1865, 0.8771]], "relaxed_in": "r²SCAN", "starting_structure": "a guess, made by putting other elements into another crystal's structure, and relaxing or resizing it with learned potentials"}, "ground_state": {"method": "r²SCAN", "program": "our DFT code", "energy_above_hull_meV_per_atom": 0, "magnetic_order": "none"}, "notes_on_the_results": {"notes": ["Aligned by the mean electrostatic potential, HSE06's valence-band top lies 0.88 eV below r²SCAN's, and its conduction-band bottom 0.29 eV above r²SCAN's, whose gap is 4.78 eV with the supercell's settings. Unless it is said below, a deep level stays put while those edges move, so its depth changes by that edge's shift.", "The level (+1/−1) takes more than one electron at once (negative U), and there the charge 0 lies 1.15 eV higher.", "At a charge of +1, it has 1 O at 0.98 Å. At a charge of −1, it has 1 Sc at 2.15 Å, 3 Lu at 2.28 Å and 6 O at 2.41 to 2.53 Å.", "With the Fermi level at the valence-band top, the formation energy is 3.07 eV at a charge of 0. By these runs that charge is never stable.", "H₂ is taken as no richer than at 1000 K and 1 bar, and all else is at 0 K. Steam and hydrogen's other gaseous compounds are counted only as solids at 0 K, so in a crystal that hydrogen reduces easily the true formation energy is higher. With the Fermi level less than 1.62 eV above the valence-band top, or less than 0.49 eV below the conduction-band bottom, its energy is below zero, so it would form until it had pushed the Fermi level back."]}, "run_times": {"this_property": ["Our DFT code, r²SCAN single point (20 atoms, 54 k-points): 12 s on 4 vCPUs (AMD EPYC).", "Our DFT code, HSE06 single point (20 atoms, 3×3×3 k-mesh): 44 s on 16 vCPUs (AMD EPYC).", "Our DFT code, r²SCAN single point with band energies (20 atoms, 81 k-points, bands at 4 k-points): 15 s on 4 vCPUs (AMD EPYC).", "Our DFT code, r²SCAN DFPT Γ-point phonons, permittivity and Born charges with their ground state (20 atoms, 54 k-points, further k-points of its own for the field's response): 61 s on 16 vCPUs (AMD EPYC).", "pydefect, finite-size charge corrections, 12 runs: 2 s each on 4 vCPUs, summing to 24 s.", "Its runs, timed or not, include those on the perfect crystal, and any on an element, but not those behind its hull of competing phases."]}}